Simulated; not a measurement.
{"formula": "Ba2Mg4In3Sn", "space_group": "P-4m2", "property": "Mössbauer parameters", "of": {"nucleus": "119Sn"}, "method": {"name": "r²SCAN", "program": "dft", "known_error": "In our tests its isomer shifts missed 27 measured ones by 0.12 mm/s on average, and its splittings were typically a quarter off, and too large for tin(II)."}, "notes": ["The parameters are for atoms at rest. Velocities are for the γ ray of 23.87 keV. The splitting has the sign of eQVzz, for the excited level's tabulated quadrupole moment Q of −132 mb (Stone, IAEA, INDC(NDS)-0833, 2021).", "The isomer shift is against CaSnO₃ or SnO₂, from the density at the nucleus by a straight line that is fitted to the measured shifts of 27 sites. How well it ranks similar crystals hasn't been tested.", "Spin–orbit coupling is left out, which can move the gradients at and beside In and Sn. In our tests it moved some heavy elements' by next to nothing, and Bi's in Bi₂Se₃ by over half."], "values": {"sites": {"Sn": {"isomer_shift_mm_per_s": 2.15, "quadrupole_splitting_mm_per_s": 1.33, "Vzz_1e21_V_per_m2": -16.0, "asymmetry": 0, "Vzz_axis": "along c"}}}, "structure": {"cell": {"a": 4.92, "c": 12.303}, "sites": [["Ba", "2g", 0, 0.5, 0.2521], ["Mg", "1a", 0, 0, 0], ["Mg", "1b", 0.5, 0.5, 0], ["Mg", "2g", 0, 0.5, 0.6339], ["In", "1c", 0.5, 0.5, 0.5], ["In", "2g", 0, 0.5, 0.8672], ["Sn", "1d", 0, 0, 0.5]], "relaxed_in": "r²SCAN", "starting_structure": "a calculated one from the Alexandria database"}, "ground_state": {"method": "r²SCAN", "program": "dft", "energy_above_hull_meV_per_atom": 65, "magnetic_order": "none"}, "notes_on_the_results": {"notes": ["By Löwdin's projections, Sn's valence shell holds 1.58 s and 3.26 p electrons, of which the p orbital along the axis of Vzz holds 1.28 electrons, and the two across it 0.99 each on average. These counts move charge from anions to cations, so they compare only between sites with like neighbours, and to about 0.03 electron. In our tests such counts followed large changes of a gradient, but not always those of about 10%. In a few test crystals an s electron was worth about +3.6 mm/s of shift, and a p electron −0.4."]}, "run_times": {"this_property": ["r²SCAN single point with electric field gradients, 2 runs (10 atoms): 14 s (648 k-points) and 25 s (1,352 k-points) on 16 vCPUs (AMD EPYC).", "r²SCAN single point (10 atoms, 294 k-points): 30 s on 4 vCPUs (AMD EPYC).", "Together these used 12 vCPU-minutes."]}}